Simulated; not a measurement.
{"formula": "Sr2CuGa7", "space_group": "P-4m2", "property": "relaxed structure and formation energy", "method": {"name": "r²SCAN", "program": "dft", "known_error": "On alloys and other crystals with few anions or none in our tests, it missed measured formation enthalpies by 0.05 eV per atom and volumes by 1.5% on average. Its competing phases and elements may have used any of our builds. Put on one zero, their energies agreed within 0.13 meV per atom in nine of ten, but about one magnetic run in fifty ended in another state."}, "notes": ["A learned potential took the relaxation's first steps, and DFT finished it. No distortion of lower symmetry was looked for, except any that an order of spins or orbitals brings, so the crystal may be unstable against one.", "The hull is built from a list of measured and predicted phases of these elements, in the same method. Most of those were relaxed by a learned potential and then loosely by DFT, which in a few left the potential's cell as it was.", "In our tests the cohesive energies of 22 transition metals missed by 0.4 eV per atom on average, and a compound carries its elements' errors in proportion.", "The states at the Fermi level are averaged over about 0.1 eV.", "A label such as Ga1 counts that element's sites, in the structure's order.", "The formation energy is relative to fcc Sr (ferromagnetic in r²SCAN, unlike the real metal; the moments lower that metal by about 8 meV per Sr atom), fcc Cu and α-Ga.", "Our list of phases has no other structure of this formula, so none was compared."], "structure": {"cell": {"a": 4.325, "c": 10.802}, "sites": [["Sr", "2g", 0, 0.5, 0.246], ["Cu", "1a", 0, 0, 0], ["Ga", "1b", 0.5, 0.5, 0], ["Ga", "1c", 0.5, 0.5, 0.5], ["Ga", "1d", 0, 0, 0.5], ["Ga", "2g", 0, 0.5, 0.6376], ["Ga", "2g", 0, 0.5, 0.8743]], "relaxed_in": "r²SCAN", "before_relaxation": {"source": "a calculated one from the Alexandria database", "space_group": "P-4m2", "cell": {"a": 4.388, "c": 10.881}, "sites": [["Sr", "2g", 0, 0.5, 0.247], ["Cu", "1a", 0, 0, 0], ["Ga", "1b", 0.5, 0.5, 0], ["Ga", "1c", 0.5, 0.5, 0.5], ["Ga", "1d", 0, 0, 0.5], ["Ga", "2g", 0, 0.5, 0.637], ["Ga", "2g", 0, 0.5, 0.8731]]}}, "values": {"formation_energy_eV_per_atom": -0.446, "energy_above_hull_meV_per_atom": 9, "cohesive_energy_eV_per_atom": 3.18, "band_gap_eV": 0.0, "states_at_fermi_level_per_eV_per_atom": 0.27, "unenhanced_sommerfeld_coefficient_mJ_per_K2_per_mol_of_atoms": 0.63, "density_g_per_cm3": 5.97, "volume_Å3_per_atom": 20.21, "magnetic_order": "none", "dimensions_of_bonding": 3, "is_polar": false, "nearest_neighbours_Å": {"Cu–Ga": 2.55, "Ga–Ga": 2.55, "Sr–Ga": 3.31}, "neighbours": {"Sr": "14 Ga at 3.31 to 3.49 Å and 2 Cu at 3.43 Å", "Cu": "8 Ga (4 at 2.55 and 4 at 3.06 Å) and 4 Sr at 3.43 Å [distorted cuboctahedron]", "Ga1": "4 Ga at 2.55 Å, 4 Cu at 3.06 Å and 4 Sr at 3.43 Å [distorted cuboctahedron]", "Ga2 and Ga3": "8 Ga (4 at 2.62 and 4 at 3.06 Å) and 4 Sr at 3.49 Å [distorted cuboctahedron]", "Ga4": "5 Ga (1 at 2.56 and 4 at 2.62 Å) and 4 Sr at 3.31 Å", "Ga5": "2 Cu at 2.55 Å, 3 Ga (2 at 2.55 and 1 at 2.56 Å) and 4 Sr at 3.32 Å"}, "lowest_mixture_of_other_formulas": [{"formula": "SrGa4", "space_group": "I4/mmm", "share_of_atoms": 0.625, "formation_energy_eV_per_atom": -0.479, "structure_is_from": "the Materials Project"}, {"formula": "SrCu2Ga3", "space_group": "Cmcm", "share_of_atoms": 0.3, "formation_energy_eV_per_atom": -0.37, "structure_is_from": "OQMD"}, {"formula": "SrGa2", "space_group": "P6/mmm", "share_of_atoms": 0.075, "formation_energy_eV_per_atom": -0.602, "structure_is_from": "the Materials Project"}], "energy_above_that_mixture_meV_per_atom": 9}, "notes_on_the_results": {"notes": ["The relaxed crystal is itself among the listed phases, one from Alexandria.", "No moments survive from a start with parallel spins."]}, "run_times": {"relaxation_and_ground_state": ["The learned potential PET-MAD, first guess at the structure, which DFT may not use (10 atoms): 15 s on 4 vCPUs (AMD EPYC).", "r²SCAN single point, 4 runs (10 atoms): from 11 s (192 k-points, light settings) to 28 s (432 k-points) on 4 vCPUs (AMD EPYC), summing to 77 s.", "r²SCAN relaxation, 2 runs (10 atoms, 5 steps): 11 s (196 k-points) and 16 s (432 k-points) on 16 vCPUs (AMD EPYC).", "r²SCAN single point with band energies (10 atoms, 256 k-points, bands at 121 k-points): 14 s on 16 vCPUs (AMD EPYC).", "Together these used 17 vCPU-minutes."]}}